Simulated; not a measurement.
{"formula": "Sc2ZnGa3", "space_group": "Fmmm", "property": "optical response and colour of a metal", "method": {"name": "r²SCAN", "program": "dft", "known_error": "In our tests on 21 metals, its reflectance near 633 nm missed the measured one by 4 percentage points in the median, but by 19 to 28 in copper, TiN and AuAl₂, and in an earlier test by 38 in VN."}, "notes": ["The spectrum is that of independent particles, without local fields or spin–orbit coupling. The free electrons' damping isn't calculated, but taken as 0.1 eV. The transitions between bands are smeared by 0.1 eV, and their lifetimes, which would smooth peaks and dips, are left out.", "A reflectance is a flat surface's at normal incidence, and the colour is that of its mirror reflection in daylight. They and ε are means over polarisations. The film is free-standing and has that mean ε, and the sunlight is AM1.5G. The sphere is far smaller than the wavelength, and a value for a range is a mean over photon energy. The dip is the lowest clear local minimum from 390 to 750 nm, and its place is only rough.", "The lowest plasmon is taken as the first energy at which ε₁ rises through zero with an ε₂ under 2, or under 5 if that zero is sharp. The strongest peak of energy loss can lie far higher. Over 8 eV ε₁ often grazes zero, so the plasmon can be many eV wide, and another zero could have counted. Its energy hasn't been tested against measurement."], "caution": "The crystal's structure or ground state is in some doubt; see the notes after the results.", "structure": {"cell": {"a": 6.606, "b": 8.536, "c": 14.782}, "sites": [["Sc", "8f", 0.25, 0.25, 0.25], ["Sc", "8g", 0.2497, 0, 0], ["Zn", "8i", 0, 0, 0.3333], ["Ga", "8i", 0, 0, 0.1679], ["Ga", "16m", 0, 0.2484, 0.416]], "relaxed_in": "r²SCAN", "starting_structure": "a calculated one from the Alexandria database"}, "values": {"unscreened_plasma_energy_of_free_electrons_eV": 4.41, "least_unscreened_plasma_energy_over_polarisations_eV": 4.27, "polarisation_of_plasmon_and_onset": "none, as they are those of the mean ε", "lowest_plasmon_eV": 14.54, "interband_onset_eV": null, "reflectance_percent": {"450 nm": 50, "550 nm": 51, "633 nm": 53, "650 nm": 53}, "permittivity_at_633_nm": {"ε1": 4.7, "ε2": 22}, "dip_in_reflectance": {"wavelength_nm": 510, "reflectance_percent": 49}, "interband_ε2": {"0.5 eV": 25, "0.75 eV": 25, "1 eV": 21, "1.25 eV": 20, "1.5 eV": 18, "2 eV": 21, "3 eV": 17, "5 eV": 12}, "colour_CIELAB": {"L*": 77, "a*": 2, "b*": 1, "C*": 2}, "sunlight_absorbed_by_an_opaque_piece_percent": 46, "daylight_through_a_10_nm_film_percent": 23, "width_of_hyperbolic_range_eV": 0.0, "absorption_of_a_small_sphere_in_water_um2_per_um3": {"400 to 700 nm": 13, "700 to 1350 nm": 5.7}, "mean_interband_ε2_from_800_to_2500_nm": 22}, "ground_state": {"method": "r²SCAN", "program": "dft", "energy_above_hull_meV_per_atom": 10, "magnetic_order": "none"}, "notes_on_the_results": {"notes": ["The free electrons' plasma energy is 4.41 eV (4.6 along a, 4.3 along b and 4.3 along c). The mean ε₁ first rises through zero at 1.13 eV, but with an ε₂ of 22 that is too damped to count as a plasmon. The lowest zero that is sharp, or has little loss, is the plasmon at 14.54 eV.", "The mean ε₂ of the transitions between bands is already over 1 at 0.3 eV, the lowest energy that is looked at, so no onset is given. A clear window, in which it stays under 1 just above the plasmon, is looked for only where the plasmon lies under 5 eV.", "At 633 nm, by axis, ε is −0.80 + 18i along a, 7.6 + 24i along b and 7.2 + 24i along c.", "The absorption of a small sphere of it in water has no strong, clear peak between 0.5 and 5 eV, but rises to 44 μm² per μm³ by 5 eV. The sphere's plasmon needs ε₁ near −3.5 and a small ε₂.", "From 0.96 eV to 2.36 eV, ε₁ is negative for one polarisation and positive for another, and that is the widest of several such stretches. But to count as hyperbolic it has to be larger in size than ε₂ in both, and no such range is 0.05 eV wide. Within that stretch it comes nearest at 1.19 eV, where ε is −8.9 + 27i along a, 6.6 + 19i along b and 5.9 + 19i along c.", "The remaining notes are on the crystal's structure and ground state.", "Another structure of this formula, one built by analogy with a form of Lu₂CuGa₃, in space group P3m1, lies 9 meV per atom below the crystal."]}, "run_times": {"this_property": ["r²SCAN single point with independent-particle optics (12 atoms, 297 k-points, 157 bands, k·p interpolation between the k-points): 3.0 min on 4 vCPUs (AMD EPYC)."]}}